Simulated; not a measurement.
{"formula": "Cu2ZnSnS4", "space_group": "Pmn2_1", "property": "piezoelectric response", "method": {"name": "r²SCAN, from the Berry phases and stresses of strained cells, the Born charges and the vibrations at Γ, at 0 K", "program": "dft", "known_error": "In our tests of r²SCAN on three crystals like wurtzite, d₃₃ was 2 to 20% from the measured one, and a soft crystal's coefficients, or those whose electrons' and atoms' parts largely cancel, can be much further off."}, "notes": ["The coefficients are the independent ones of one domain, in Voigt's notation, with x along a and y in the plane of a and b. e is for a held strain, and d for a free crystal.", "The values leave out spin–orbit coupling.", "The remaining notes are on the crystal's structure and ground state.", "A real form can lie above another if it is made at high pressure or temperature. DFT can also misrank two forms, as r²SCAN puts rutile above anatase, and hcp Co above bcc.", "r²SCAN puts Cu's and Ag's filled d levels too high, so such a compound's gap is typically 0.6 to 1.1 eV too narrow, and can close."], "caution": "The crystal's structure or ground state is in some doubt; see the notes after the results.", "values": {"largest_longitudinal_e_C_per_m2": 0.27, "largest_longitudinal_d_pC_per_N": 2.8, "largest_shear_d_pC_per_N": 4.3, "size_of_hydrostatic_d_pC_per_N": 0.6, "largest_longitudinal_g_mV_m_per_N": 26.2, "largest_thickness_coupling_k2_percent": 0.4, "largest_shear_thickness_coupling_k2_percent": 0.8, "largest_clamped_film_e31f_C_per_m2": 0.28, "largest_harvesting_figure_GPa": 0.8, "e_C_per_m2": {"e15": -0.1, "e24": -0.06, "e31": -0.15, "e32": -0.2, "e33": 0.27}, "d_pC_per_N": {"d15": -4.0, "d24": -2.2, "d31": -1.2, "d32": -2.2, "d33": 2.8}, "elastic_constants_GPa": {"C11": 123, "C12": 57.8, "C13": 44.9, "C22": 119, "C23": 46.3, "C33": 151, "C44": 27.3, "C55": 25.3, "C66": 29.3}}, "structure": {"cell": {"a": 7.607, "b": 6.615, "c": 6.304}, "sites": [["Cu", "4b", 0.2508, 0.1683, 0], ["Zn", "2a", 0, 0.3341, 0.4953], ["Sn", "2a", 0, 0.664, 0.9957], ["S", "2a", 0, 0.3177, 0.867], ["S", "2a", 0, 0.671, 0.383], ["S", "4b", 0.2432, 0.1554, 0.3628]], "relaxed_in": "r²SCAN", "starting_structure": "a calculated one from the Materials Project"}, "ground_state": {"method": "r²SCAN", "program": "dft", "energy_above_hull_meV_per_atom": 10, "magnetic_order": "none"}, "notes_on_the_results": {"notes": ["The longitudinal e is largest in size along c, at +0.27 C/m². Of that, −0.58 comes from the electrons with the atoms held, and +0.85 from the atoms' shifts, to which the vibration at 244 cm⁻¹ (75% S and 16% Cu, by kinetic energy) gives +0.51.", "A plate's most nearly longitudinal thickness vibration has a coupling k² of up to 0.4%, with the plate's normal along c. Along it, the static permittivity with the cell held is 11.9, and the stiffness against stretching is 151 GPa. A shear thickness vibration's k² is up to 0.8%, with the normal along (x, y, z) = (0.00, 0.57, 0.82). Its motion is along (x, y, z) = (0.00, 0.90, −0.44), with an e of 0.18 C/m² in size and a stiffness at zero field of 40.2 GPa. The static permittivity along that normal is 11.4.", "In a film that its substrate holds in the plane, the transverse coefficient e₃₁,f, which is the charge on its faces for a stretch in the plane, is up to 0.28 C/m² in size, with the film's normal along c. With that normal, e₃₁,f is −0.28 C/m² for a stretch along (x, y, z) = (0.00, 1.00, 0.00), against −0.23 for one across that. Of the −0.28, +0.56 comes from the electrons with the atoms held, and −0.84 from the atoms' shifts, to which the vibration at 244 cm⁻¹ (75% S and 16% Cu, by kinetic energy) gives −0.67. The harvesting figure e₃₁,f²/ε is up to 0.8 GPa, with the normal along c, where the film's relative permittivity is 11.9.", "In size, the largest longitudinal d is 2.8 pC/N, along c. The largest voltage coefficient g of a plate with electrodes on its faces, which is d over the free crystal's permittivity, both along its normal, is 26.2 mV m/N, along c. The largest shear coefficient of any cut is 4.3 pC/N in size, with the field along (x, y, z) = (0.00, 0.53, 0.85), and the shear in a plane that contains the field. The hydrostatic coefficient, which is the polarisation that an equal pressure on all sides gives, is 0.6 pC/N in size. For a field along the polar axis, in whichever sense gives the larger result, the least of the three principal strain coefficients is −2.2 pC/N.", "The remaining notes are on the crystal's structure and ground state.", "Another structure of this formula, a measured one (COD 4328658) in space group I-4, lies 8 meV per atom below the crystal."]}, "run_times": {"this_property": ["r²SCAN DFPT Γ-point phonons, permittivity and Born charges with their ground state (16 atoms, 120 k-points, further k-points of its own for the field's response): 3.6 min on 16 vCPUs (AMD EPYC).", "r²SCAN single point with Berry-phase polarisation, 7 runs (16 atoms, 294 k-points): 90 s to 2.1 min each on 16 vCPUs (AMD EPYC), summing to 12 min.", "Together these used 4.2 vCPU-hours."]}}